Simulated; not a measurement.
{"fragment": "CH3N", "formula": "CH3N", "face": "Al₃Ti(110)", "about": "Part of a network of reactions for the thermal atomic layer deposition of Al3Ti on itself. The slab was cut from the crystal at rev-vdW-DF2's lattice (a = 3.833, c = 8.610 Å), and is 8.1 Å thick, with its lowest 57% of atoms held and Al outermost. In rev-vdW-DF2 it had the lowest surface energy of 23 endings of 9 low-index faces that aren't polar, each in its smallest cell, at chemical potentials midway between those of the film's equilibria with its two neighbouring solids. In rev-vdW-DF2's tests of this slab with Cl, CO and an adatom, a finer k-mesh than the energies' moved an energy of adsorption by up to 0.03 eV (1.9%), a wider cell (where the site was the same) by 0.007 eV (0.5%), and more held layers by 0.07 eV (4.5%), where the percentages are of those energies' mean size.", "method": "Plane-wave PAW DFT. rev-vdW-DF2 made the structures and vibrations, from starts that learned potentials proposed, and r²SCAN+rVV10, optB88-vdW and RPBE are single points on those structures. optB88-vdW is close kin to rev-vdW-DF2, so their agreement shows little, and RPBE has no dispersion, so it binds large fragments too weakly. A star marks what is adsorbed. Each fragment is alone in its cell on a clean face, where a film that grows is crowded and rough. Energies are electronic, with no zero-point energy unless they say so. The slab is Al66Ti18, with its lowest 48 atoms held, in a cell of 1.40 nm² by 25 Å, with a dipole correction. Its k-mesh is 2×2 shifted for structures and 3×3 shifted for energies, which are extrapolated from a Gaussian smearing of 0.2 eV. Each energy had a search for lower electronic states. rev-vdW-DF2's also tested for a magnet, and the other methods have spin only where it found one. Free molecules and solids were relaxed in rev-vdW-DF2 too, in cells and meshes of their own, and each method has one cutoff for them and the slab. Atoms count as bonded within 1.22 times the sum of their covalent radii plus 0.1 Å, and hollows of different stacking aren't told apart. Wavenumbers are with the slab held still, so by the reduced mass the stretch of a bond to one of its atoms is too low, by up to about half where that atom is much the lighter.", "search": "The learned potential PET-MAD relaxed 40 starts, which were made by docking it at random sites. It then tried 16 changes to the lowest. Another learned potential relaxed 96 more starts. DFT relaxed 2 of the proposed structures.", "known_errors": ["Against 9 binding energies of H, O and small molecules on Ru, Rh and Ir, derived from measurements, the mean absolute error was 0.33 eV (29% of the mean size) in rev-vdW-DF2, 0.49 (43%) in r²SCAN+rVV10, 0.33 (29%) in optB88-vdW and 0.29 (25%) in RPBE. In rev-vdW-DF2, all of them were too strong. RPBE's error is mostly that of NH₃ and two alkanes, which it binds too weakly or not at all. In rev-vdW-DF2, 7 differences between them of over 0.2 eV (0.61 on average) were 25% off, and 100% had the right sign. So rev-vdW-DF2 missed our pass mark (0.2 eV and 25%, with differences under 50% off and 85% right in sign). Trends between faces are barely tested. No measured case had a halogen, a precursor or a large ligand, or was on Mo or a compound.", "A random 75 early fragments were searched again, about three times as hard and from another seed. In rev-vdW-DF2 that found a state over 0.1 eV lower (3% of a mean formation energy) in 6 of them, by at most 0.8 eV. The larger ones among them had had about 50 to 65 starts on PET-MAD, where later ones have 112."], "formation_energy_eV": {"reaction": "CH4(g) + NH3(g) → CH3N* + 2 H2(g)", "rev-vdW-DF2": -0.14, "r²SCAN+rVV10": 0.0, "optB88-vdW": -0.28, "RPBE": 0.67, "range": "0.95 eV, 349% of their mean size (0.28 eV without RPBE)", "signs": "differ, but only by RPBE's"}, "in_rev-vdW-DF2": {"bonded": "N to 2 Al and 1 Ti", "bonds_to_the_slab_Å": {"N5–Al(s)": [1.87, 1.87], "N5–Ti(s)": [2.25]}, "own_bonds_Å": {"C1–H2": 1.1, "C1–H3": 1.1, "C1–H4": 1.1, "C1–N5": 1.48}, "bader_charge_e": -1.56, "bader_charges_e": {"C1": 0.32, "H2": -0.01, "H3": -0.01, "H4": -0.01, "N5": -1.85}, "work_function_eV": {"clean": 4.3, "with_it": 4.13}, "d_band_centre_of_the_bonded_atoms_when_clean_eV": 1.23, "largest_move_of_a_slab_atom_Å": 0.17, "wavenumbers_cm-1": "150 154 213 270 371 536 1027 1086 1102 1392 1430 1432 2880 2938 2941", "poses_and_their_eV_above_it_on_the_structures_mesh": [["N to 2 Al and 1 Ti", 0.0], ["N to 3 Al", 0.69]], "structure_Å": "C1 0.00 0.00 2.05; H2 -0.89 -0.64 2.20; H3 0.89 -0.64 2.20; H4 0.00 0.78 2.84; N5 0.00 0.60 0.71; Ti(s) 0.00 -0.66 -1.15; Al(s) 1.48 1.53 0.04; Al(s) -1.48 1.53 0.04"}, "run_times": ["a search for a fragment's poses with the learned potential PET-MAD (89 atoms): 143 s on 16 vCPUs (AMD EPYC).", "relaxations with a learned potential, and not DFT (89 atoms): 13 s on one shared H100.", "rev-vdW-DF2 relaxation of a slab, 3 runs (84 to 89 atoms): 22 to 177 s each on 16 vCPUs (AMD EPYC, Intel Xeon).", "rev-vdW-DF2 single point on a slab, with a search for lower electronic states, 3 runs (84 to 89 atoms): 16 to 228 s each on 16 vCPUs (AMD EPYC).", "r²SCAN+rVV10 single point on a slab, with a search for lower electronic states, 2 runs (84 to 89 atoms): 87 to 266 s each on 16 vCPUs (AMD EPYC, Intel Xeon).", "optB88-vdW single point on a slab, with a search for lower electronic states, 2 runs (84 to 89 atoms): 23 to 73 s each on 16 vCPUs (AMD EPYC, Intel Xeon).", "RPBE single point on a slab, with a search for lower electronic states, 2 runs (84 to 89 atoms): 21 to 24 s each on 16 vCPUs (AMD EPYC).", "rev-vdW-DF2 force constants of an adsorbate by finite differences in the DFT code (89 atoms): 978 s on 16 vCPUs (Intel Xeon)."]}